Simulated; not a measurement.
{"series": "on α-cristobalite SiO₂(101) with 4.9 single silanols per nm²: first MMe₃ binds at O–H and loses Me as CH₄; and in this step tBuOH replaces the grafted group's Me with OtBu, releasing CH₄", "what_changes": "the central atom M", "about": "These values are gathered from the members' own records, and the series may have further members that aren't given here. A pair of members is compared in the methods that have both. The methods disagree on it if two put it in opposite orders, each by more than any stated margin, and it's otherwise too close to tell if one is within that margin. Signs are counted likewise. A percentage is null where the mean size is within the margin. Agreement between methods doesn't show that they're right.", "quantities": [{"quantity": "the barrier from the lowest earlier minimum on the surface to the saddle, in eV", "methods_and_checks": ["Plane-wave PAW DFT on slabs in VASP 6.6.1, with no zero-point terms. A learned potential proposed the structures, r²SCAN+rVV10 converged them, and any other method is a single point on those. This sort of step missed our check against measurements. Against 4 measured apparent activation energies, of silanes with silica's OH and of water with Al–CH₃, with zero-point terms added, r²SCAN+rVV10 was off by 0.27 eV on average (31% of their mean size), and too low in 2. On the same structures the error was 0.26 eV (30%) in HSE06-D3(BJ), 0.28 eV (33%) in rev-vdW-DF2, 0.48 eV (56%) in RPBE. Of 5 differences over 0.3 eV between those cases, r²SCAN+rVV10 had the right sign in 3, and was off by 0.45 eV (55%) on average. One reference was measured in supercritical CO₂, and one is our slope through two measured rates. No barrier of a metal precursor, or on a nitride, was checked. As a rough test of energies, one molecule's ligand exchanges in r²SCAN+rVV10 released this share of a whole cycle's measured heat, which includes the film's condensation: 72% for Al₂O₃. These checks, and any counts of repeated searches, are from calculations in our DFT code, another code. On our DFT code's structures for 81 cases, VASP's barriers and energies differed from that code's by a mean 0.016 eV in r²SCAN+rVV10 (1.4% of their mean size), by 0.009 eV or less in HSE06-D3(BJ) and RPBE (under 1%), and by 0.031 eV in rev-vdW-DF2 (3%). In the 38 quickest of 64 cases that were repeated whole, r²SCAN+rVV10's values differed by a median 0.013 eV (1%). But three of those searches ended with another path or site, and had values up to fourfold, or 1.5 eV, apart. RPBE has no dispersion term, so can put a state that dispersion binds, as it does a large adsorbed molecule, far too high. The methods' agreement is therefore also counted without it. A value “on a cluster” is a hybrid's on the slab, corrected to the named method on a cluster that is cut from it, and so isn't independent of that hybrid's."], "members": [{"member": "Al", "r²SCAN+rVV10": 0.8, "CCSD(T) on a cluster": 1.03, "HSE06-D3(BJ)": 0.9, "rev-vdW-DF2": 0.77, "RPBE": 0.81, "ωB97M-V on a cluster": 1.0}, {"member": "Ga", "r²SCAN+rVV10": 1.16, "HSE06-D3(BJ)": 1.26, "rev-vdW-DF2": 1.12, "RPBE": 1.21, "ωB97M-V on a cluster": 1.37}, {"member": "In", "r²SCAN+rVV10": 1.21, "HSE06-D3(BJ)": 1.37, "rev-vdW-DF2": 1.25, "RPBE": 1.35, "ωB97M-V on a cluster": 1.36}], "agreement": {"margin": 0.03, "all methods but CCSD(T) on a cluster and RPBE and ωB97M-V on a cluster": {"on_each_member's_sign": {"agree": 3, "disagree": 0}, "on_each_pair's_order": {"agree": 3, "disagree": 0}}, "all methods": {"on_each_member's_sign": {"agree": 3, "disagree": 0}, "on_each_pair's_order": {"agree": 2, "disagree": 0, "too_close_to_tell": 1}}, "HSE06-D3(BJ) against r²SCAN+rVV10": {"on_each_member's_sign": {"agree": 3, "disagree": 0}, "on_each_pair's_order": {"agree": 3, "disagree": 0}, "mean_difference": 0.12, "mean_absolute_difference_as_percent_of_the_mean_size": 11.4, "mean_absolute_difference_in_changes_between_members_as_percent_of_their_mean_size": 14.6}, "rev-vdW-DF2 against r²SCAN+rVV10": {"on_each_member's_sign": {"agree": 3, "disagree": 0}, "on_each_pair's_order": {"agree": 3, "disagree": 0}, "mean_difference": -0.01, "mean_absolute_difference_as_percent_of_the_mean_size": 3.5, "mean_absolute_difference_in_changes_between_members_as_percent_of_their_mean_size": 19.5}, "RPBE against r²SCAN+rVV10": {"on_each_member's_sign": {"agree": 3, "disagree": 0}, "on_each_pair's_order": {"agree": 3, "disagree": 0}, "mean_difference": 0.0667, "mean_absolute_difference_as_percent_of_the_mean_size": 6.3, "mean_absolute_difference_in_changes_between_members_as_percent_of_their_mean_size": 31.7}, "ωB97M-V on a cluster against r²SCAN+rVV10": {"on_each_member's_sign": {"agree": 3, "disagree": 0}, "on_each_pair's_order": {"agree": 2, "disagree": 0, "too_close_to_tell": 1}, "mean_difference": 0.187, "mean_absolute_difference_as_percent_of_the_mean_size": 17.7, "mean_absolute_difference_in_changes_between_members_as_percent_of_their_mean_size": 14.6}}}, {"quantity": "the largest rise on the whole way from the reactants to the products, any desorption included, in eV", "methods_and_checks": ["Plane-wave PAW DFT on slabs in VASP 6.6.1, with no zero-point terms. A learned potential proposed the structures, r²SCAN+rVV10 converged them, and any other method is a single point on those. This sort of step missed our check against measurements. Against 4 measured apparent activation energies, of silanes with silica's OH and of water with Al–CH₃, with zero-point terms added, r²SCAN+rVV10 was off by 0.27 eV on average (31% of their mean size), and too low in 2. On the same structures the error was 0.26 eV (30%) in HSE06-D3(BJ), 0.28 eV (33%) in rev-vdW-DF2, 0.48 eV (56%) in RPBE. Of 5 differences over 0.3 eV between those cases, r²SCAN+rVV10 had the right sign in 3, and was off by 0.45 eV (55%) on average. One reference was measured in supercritical CO₂, and one is our slope through two measured rates. No barrier of a metal precursor, or on a nitride, was checked. As a rough test of energies, one molecule's ligand exchanges in r²SCAN+rVV10 released this share of a whole cycle's measured heat, which includes the film's condensation: 72% for Al₂O₃. These checks, and any counts of repeated searches, are from calculations in our DFT code, another code. On our DFT code's structures for 81 cases, VASP's barriers and energies differed from that code's by a mean 0.016 eV in r²SCAN+rVV10 (1.4% of their mean size), by 0.009 eV or less in HSE06-D3(BJ) and RPBE (under 1%), and by 0.031 eV in rev-vdW-DF2 (3%). In the 38 quickest of 64 cases that were repeated whole, r²SCAN+rVV10's values differed by a median 0.013 eV (1%). But three of those searches ended with another path or site, and had values up to fourfold, or 1.5 eV, apart. RPBE has no dispersion term, so can put a state that dispersion binds, as it does a large adsorbed molecule, far too high. The methods' agreement is therefore also counted without it. A value “on a cluster” is a hybrid's on the slab, corrected to the named method on a cluster that is cut from it, and so isn't independent of that hybrid's."], "members": [{"member": "Al", "r²SCAN+rVV10": 0.8, "CCSD(T) on a cluster": 1.03, "HSE06-D3(BJ)": 0.9, "rev-vdW-DF2": 0.77, "RPBE": 0.81, "ωB97M-V on a cluster": 1.0}, {"member": "Ga", "r²SCAN+rVV10": 1.16, "HSE06-D3(BJ)": 1.26, "rev-vdW-DF2": 1.12, "RPBE": 1.21, "ωB97M-V on a cluster": 1.37}, {"member": "In", "r²SCAN+rVV10": 1.21, "HSE06-D3(BJ)": 1.37, "rev-vdW-DF2": 1.25, "RPBE": 1.35, "ωB97M-V on a cluster": 1.36}], "agreement": {"margin": 0.03, "all methods but CCSD(T) on a cluster and RPBE and ωB97M-V on a cluster": {"on_each_member's_sign": {"agree": 3, "disagree": 0}, "on_each_pair's_order": {"agree": 3, "disagree": 0}}, "all methods": {"on_each_member's_sign": {"agree": 3, "disagree": 0}, "on_each_pair's_order": {"agree": 2, "disagree": 0, "too_close_to_tell": 1}}, "HSE06-D3(BJ) against r²SCAN+rVV10": {"on_each_member's_sign": {"agree": 3, "disagree": 0}, "on_each_pair's_order": {"agree": 3, "disagree": 0}, "mean_difference": 0.12, "mean_absolute_difference_as_percent_of_the_mean_size": 11.4, "mean_absolute_difference_in_changes_between_members_as_percent_of_their_mean_size": 14.6}, "rev-vdW-DF2 against r²SCAN+rVV10": {"on_each_member's_sign": {"agree": 3, "disagree": 0}, "on_each_pair's_order": {"agree": 3, "disagree": 0}, "mean_difference": -0.01, "mean_absolute_difference_as_percent_of_the_mean_size": 3.5, "mean_absolute_difference_in_changes_between_members_as_percent_of_their_mean_size": 19.5}, "RPBE against r²SCAN+rVV10": {"on_each_member's_sign": {"agree": 3, "disagree": 0}, "on_each_pair's_order": {"agree": 3, "disagree": 0}, "mean_difference": 0.0667, "mean_absolute_difference_as_percent_of_the_mean_size": 6.3, "mean_absolute_difference_in_changes_between_members_as_percent_of_their_mean_size": 31.7}, "ωB97M-V on a cluster against r²SCAN+rVV10": {"on_each_member's_sign": {"agree": 3, "disagree": 0}, "on_each_pair's_order": {"agree": 2, "disagree": 0, "too_close_to_tell": 1}, "mean_difference": 0.187, "mean_absolute_difference_as_percent_of_the_mean_size": 17.7, "mean_absolute_difference_in_changes_between_members_as_percent_of_their_mean_size": 14.6}}}, {"quantity": "the saddle's energy from the gas, in eV", "methods_and_checks": ["Plane-wave PAW DFT on slabs in VASP 6.6.1, with no zero-point terms. A learned potential proposed the structures, r²SCAN+rVV10 converged them, and any other method is a single point on those. This sort of step missed our check against measurements. Against 4 measured apparent activation energies, of silanes with silica's OH and of water with Al–CH₃, with zero-point terms added, r²SCAN+rVV10 was off by 0.27 eV on average (31% of their mean size), and too low in 2. On the same structures the error was 0.26 eV (30%) in HSE06-D3(BJ), 0.28 eV (33%) in rev-vdW-DF2, 0.48 eV (56%) in RPBE. Of 5 differences over 0.3 eV between those cases, r²SCAN+rVV10 had the right sign in 3, and was off by 0.45 eV (55%) on average. One reference was measured in supercritical CO₂, and one is our slope through two measured rates. No barrier of a metal precursor, or on a nitride, was checked. As a rough test of energies, one molecule's ligand exchanges in r²SCAN+rVV10 released this share of a whole cycle's measured heat, which includes the film's condensation: 72% for Al₂O₃. These checks, and any counts of repeated searches, are from calculations in our DFT code, another code. On our DFT code's structures for 81 cases, VASP's barriers and energies differed from that code's by a mean 0.016 eV in r²SCAN+rVV10 (1.4% of their mean size), by 0.009 eV or less in HSE06-D3(BJ) and RPBE (under 1%), and by 0.031 eV in rev-vdW-DF2 (3%). In the 38 quickest of 64 cases that were repeated whole, r²SCAN+rVV10's values differed by a median 0.013 eV (1%). But three of those searches ended with another path or site, and had values up to fourfold, or 1.5 eV, apart. RPBE has no dispersion term, so can put a state that dispersion binds, as it does a large adsorbed molecule, far too high. The methods' agreement is therefore also counted without it. A value “on a cluster” is a hybrid's on the slab, corrected to the named method on a cluster that is cut from it, and so isn't independent of that hybrid's."], "members": [{"member": "Al", "r²SCAN+rVV10": -0.38, "CCSD(T) on a cluster": -0.07, "HSE06-D3(BJ)": -0.25, "rev-vdW-DF2": -0.35, "RPBE": 0.51, "ωB97M-V on a cluster": -0.11}, {"member": "Ga", "r²SCAN+rVV10": 0.08, "HSE06-D3(BJ)": 0.2, "rev-vdW-DF2": 0.14, "RPBE": 0.99, "ωB97M-V on a cluster": 0.35}, {"member": "In", "r²SCAN+rVV10": 0.13, "HSE06-D3(BJ)": 0.31, "rev-vdW-DF2": 0.28, "RPBE": 1.12, "ωB97M-V on a cluster": 0.33}], "agreement": {"margin": 0.03, "all methods but CCSD(T) on a cluster and RPBE and ωB97M-V on a cluster": {"on_each_member's_sign": {"agree": 3, "disagree": 0}, "on_each_pair's_order": {"agree": 3, "disagree": 0}}, "all methods": {"on_each_member's_sign": {"agree": 2, "disagree": 1}, "on_each_pair's_order": {"agree": 2, "disagree": 0, "too_close_to_tell": 1}}, "HSE06-D3(BJ) against r²SCAN+rVV10": {"on_each_member's_sign": {"agree": 3, "disagree": 0}, "on_each_pair's_order": {"agree": 3, "disagree": 0}, "mean_difference": 0.143, "mean_absolute_difference_as_percent_of_the_mean_size": 72.9, "mean_absolute_difference_in_changes_between_members_as_percent_of_their_mean_size": 11.8}, "rev-vdW-DF2 against r²SCAN+rVV10": {"on_each_member's_sign": {"agree": 3, "disagree": 0}, "on_each_pair's_order": {"agree": 3, "disagree": 0}, "mean_difference": 0.08, "mean_absolute_difference_as_percent_of_the_mean_size": 40.7, "mean_absolute_difference_in_changes_between_members_as_percent_of_their_mean_size": 23.5}, "RPBE against r²SCAN+rVV10": {"on_each_member's_sign": {"agree": 2, "disagree": 1}, "on_each_pair's_order": {"agree": 3, "disagree": 0}, "mean_difference": 0.93, "mean_absolute_difference_as_percent_of_the_mean_size": 472.9, "mean_absolute_difference_in_changes_between_members_as_percent_of_their_mean_size": 19.6}, "ωB97M-V on a cluster against r²SCAN+rVV10": {"on_each_member's_sign": {"agree": 3, "disagree": 0}, "on_each_pair's_order": {"agree": 2, "disagree": 0, "too_close_to_tell": 1}, "mean_difference": 0.247, "mean_absolute_difference_as_percent_of_the_mean_size": 125.4, "mean_absolute_difference_in_changes_between_members_as_percent_of_their_mean_size": 13.7}}}, {"quantity": "the adsorption energy, in eV", "methods_and_checks": ["Plane-wave PAW DFT on slabs in VASP 6.6.1, with no zero-point terms. A learned potential proposed the structures, r²SCAN+rVV10 converged them, and any other method is a single point on those. This sort of step missed our check against measurements. Against 4 measured apparent activation energies, of silanes with silica's OH and of water with Al–CH₃, with zero-point terms added, r²SCAN+rVV10 was off by 0.27 eV on average (31% of their mean size), and too low in 2. On the same structures the error was 0.26 eV (30%) in HSE06-D3(BJ), 0.28 eV (33%) in rev-vdW-DF2, 0.48 eV (56%) in RPBE. Of 5 differences over 0.3 eV between those cases, r²SCAN+rVV10 had the right sign in 3, and was off by 0.45 eV (55%) on average. One reference was measured in supercritical CO₂, and one is our slope through two measured rates. No barrier of a metal precursor, or on a nitride, was checked. As a rough test of energies, one molecule's ligand exchanges in r²SCAN+rVV10 released this share of a whole cycle's measured heat, which includes the film's condensation: 72% for Al₂O₃. These checks, and any counts of repeated searches, are from calculations in our DFT code, another code. On our DFT code's structures for 81 cases, VASP's barriers and energies differed from that code's by a mean 0.016 eV in r²SCAN+rVV10 (1.4% of their mean size), by 0.009 eV or less in HSE06-D3(BJ) and RPBE (under 1%), and by 0.031 eV in rev-vdW-DF2 (3%). In the 38 quickest of 64 cases that were repeated whole, r²SCAN+rVV10's values differed by a median 0.013 eV (1%). But three of those searches ended with another path or site, and had values up to fourfold, or 1.5 eV, apart. RPBE has no dispersion term, so can put a state that dispersion binds, as it does a large adsorbed molecule, far too high. The methods' agreement is therefore also counted without it. A value “on a cluster” is a hybrid's on the slab, corrected to the named method on a cluster that is cut from it, and so isn't independent of that hybrid's."], "members": [{"member": "Al", "r²SCAN+rVV10": -1.18, "CCSD(T) on a cluster": -1.1, "HSE06-D3(BJ)": -1.15, "rev-vdW-DF2": -1.12, "RPBE": -0.29, "ωB97M-V on a cluster": -1.11}, {"member": "Ga", "r²SCAN+rVV10": -1.08, "HSE06-D3(BJ)": -1.06, "rev-vdW-DF2": -0.98, "RPBE": -0.22, "ωB97M-V on a cluster": -1.02}, {"member": "In", "r²SCAN+rVV10": -1.08, "HSE06-D3(BJ)": -1.06, "rev-vdW-DF2": -0.96, "RPBE": -0.23, "ωB97M-V on a cluster": -1.03}], "agreement": {"margin": 0.03, "all methods but CCSD(T) on a cluster and RPBE and ωB97M-V on a cluster": {"on_each_member's_sign": {"agree": 3, "disagree": 0}, "on_each_pair's_order": {"agree": 2, "disagree": 0, "too_close_to_tell": 1}}, "all methods": {"on_each_member's_sign": {"agree": 3, "disagree": 0}, "on_each_pair's_order": {"agree": 2, "disagree": 0, "too_close_to_tell": 1}}, "HSE06-D3(BJ) against r²SCAN+rVV10": {"on_each_member's_sign": {"agree": 3, "disagree": 0}, "on_each_pair's_order": {"agree": 2, "disagree": 0, "too_close_to_tell": 1}, "mean_difference": 0.0233, "mean_absolute_difference_as_percent_of_the_mean_size": 2.1, "mean_absolute_difference_in_changes_between_members_as_percent_of_their_mean_size": 10.0}, "rev-vdW-DF2 against r²SCAN+rVV10": {"on_each_member's_sign": {"agree": 3, "disagree": 0}, "on_each_pair's_order": {"agree": 2, "disagree": 0, "too_close_to_tell": 1}, "mean_difference": 0.0933, "mean_absolute_difference_as_percent_of_the_mean_size": 8.4, "mean_absolute_difference_in_changes_between_members_as_percent_of_their_mean_size": 60.0}, "RPBE against r²SCAN+rVV10": {"on_each_member's_sign": {"agree": 3, "disagree": 0}, "on_each_pair's_order": {"agree": 2, "disagree": 0, "too_close_to_tell": 1}, "mean_difference": 0.867, "mean_absolute_difference_as_percent_of_the_mean_size": 77.8, "mean_absolute_difference_in_changes_between_members_as_percent_of_their_mean_size": 40.0}, "ωB97M-V on a cluster against r²SCAN+rVV10": {"on_each_member's_sign": {"agree": 3, "disagree": 0}, "on_each_pair's_order": {"agree": 2, "disagree": 0, "too_close_to_tell": 1}, "mean_difference": 0.06, "mean_absolute_difference_as_percent_of_the_mean_size": 5.4, "mean_absolute_difference_in_changes_between_members_as_percent_of_their_mean_size": 20.0}}}, {"quantity": "the reaction energy, in eV", "methods_and_checks": ["Plane-wave PAW DFT on slabs in VASP 6.6.1, with no zero-point terms. A learned potential proposed the structures, r²SCAN+rVV10 converged them, and any other method is a single point on those. This sort of step missed our check against measurements. Against 4 measured apparent activation energies, of silanes with silica's OH and of water with Al–CH₃, with zero-point terms added, r²SCAN+rVV10 was off by 0.27 eV on average (31% of their mean size), and too low in 2. On the same structures the error was 0.26 eV (30%) in HSE06-D3(BJ), 0.28 eV (33%) in rev-vdW-DF2, 0.48 eV (56%) in RPBE. Of 5 differences over 0.3 eV between those cases, r²SCAN+rVV10 had the right sign in 3, and was off by 0.45 eV (55%) on average. One reference was measured in supercritical CO₂, and one is our slope through two measured rates. No barrier of a metal precursor, or on a nitride, was checked. As a rough test of energies, one molecule's ligand exchanges in r²SCAN+rVV10 released this share of a whole cycle's measured heat, which includes the film's condensation: 72% for Al₂O₃. These checks, and any counts of repeated searches, are from calculations in our DFT code, another code. On our DFT code's structures for 81 cases, VASP's barriers and energies differed from that code's by a mean 0.016 eV in r²SCAN+rVV10 (1.4% of their mean size), by 0.009 eV or less in HSE06-D3(BJ) and RPBE (under 1%), and by 0.031 eV in rev-vdW-DF2 (3%). In the 38 quickest of 64 cases that were repeated whole, r²SCAN+rVV10's values differed by a median 0.013 eV (1%). But three of those searches ended with another path or site, and had values up to fourfold, or 1.5 eV, apart. RPBE has no dispersion term, so can put a state that dispersion binds, as it does a large adsorbed molecule, far too high. The methods' agreement is therefore also counted without it. A value “on a cluster” is a hybrid's on the slab, corrected to the named method on a cluster that is cut from it, and so isn't independent of that hybrid's."], "members": [{"member": "Al", "r²SCAN+rVV10": -2.03, "HSE06-D3(BJ)": -1.92, "rev-vdW-DF2": -1.98, "RPBE": -1.47}, {"member": "Ga", "r²SCAN+rVV10": -1.3, "HSE06-D3(BJ)": -1.23, "rev-vdW-DF2": -1.22, "RPBE": -0.78}, {"member": "In", "r²SCAN+rVV10": -1.14, "HSE06-D3(BJ)": -1.04, "rev-vdW-DF2": -1.04, "RPBE": -0.7, "ωB97M-V on a cluster": -1.06}], "agreement": {"margin": 0.03, "all methods but RPBE and ωB97M-V on a cluster": {"on_each_member's_sign": {"agree": 3, "disagree": 0}, "on_each_pair's_order": {"agree": 3, "disagree": 0}}, "all methods": {"on_each_member's_sign": {"agree": 3, "disagree": 0}, "on_each_pair's_order": {"agree": 3, "disagree": 0}}, "HSE06-D3(BJ) against r²SCAN+rVV10": {"on_each_member's_sign": {"agree": 3, "disagree": 0}, "on_each_pair's_order": {"agree": 3, "disagree": 0}, "mean_difference": 0.0933, "mean_absolute_difference_as_percent_of_the_mean_size": 6.3, "mean_absolute_difference_in_changes_between_members_as_percent_of_their_mean_size": 4.5}, "rev-vdW-DF2 against r²SCAN+rVV10": {"on_each_member's_sign": {"agree": 3, "disagree": 0}, "on_each_pair's_order": {"agree": 3, "disagree": 0}, "mean_difference": 0.0767, "mean_absolute_difference_as_percent_of_the_mean_size": 5.1, "mean_absolute_difference_in_changes_between_members_as_percent_of_their_mean_size": 5.6}, "RPBE against r²SCAN+rVV10": {"on_each_member's_sign": {"agree": 3, "disagree": 0}, "on_each_pair's_order": {"agree": 3, "disagree": 0}, "mean_difference": 0.507, "mean_absolute_difference_as_percent_of_the_mean_size": 34.0, "mean_absolute_difference_in_changes_between_members_as_percent_of_their_mean_size": 13.5}}}]}